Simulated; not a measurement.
{"series": "The resistivity of La in place of an atom in conductors for wiring", "what_changes": "the conductor, and the site in a compound", "about": "These values are gathered from the members' own records, and the series may have further members that aren't given here. A pair of members is compared in the methods that have both. The methods disagree on it if two put it in opposite orders, each by more than any stated margin, and it's otherwise too close to tell if one is within that margin. Signs are counted likewise. A percentage is null where the mean size is within the margin. Agreement between methods doesn't show that they're right.", "quantities": [{"quantity": "the added resistivity in the dilute limit, in µΩ·cm per at.%, as a mean over directions", "methods_and_checks": ["The cold residual resistivity of a lone relaxed defect, by plane-wave PAW DFT, with no spin–orbit coupling. This method passed its lab check on elemental metals. The main method differed from the measured residual resistivities of 67 solutes and vacancies, in 12 elemental metals, by 30% on average, where our limit for passing is 35%. The 6 vacancies were off by a factor of 1.6 on average (5 too high), and the 12 solutes in cobalt by a factor of 1.6 on average (11 too low). The worst was a magnetic solute, too low by a factor of 4.9 in r²SCAN, but within a quarter in three other functionals. The main method differed from 6 less certain values, among them Ru's only two, by a factor of 2.3 on average. We found no measurement for Rh, Ir or a compound."], "members": [{"member": "Cu: La on the Cu site", "note": "Its r²SCAN energy of formation is about 0.3 eV lower than in the small cell, and so may not have converged.", "r²SCAN": 12.5, "PBEsol": 12.3, "RPBE": 11.8, "LAK": 12.4}, {"member": "Ir: La on the Ir site", "note": "Its r²SCAN energy of formation is about 0.3 eV lower than in the small cell, and so may not have converged.", "r²SCAN": 4.55, "PBEsol": 4.52, "RPBE": 4.49, "LAK": 4.7}, {"member": "Mo: La on the Mo site", "r²SCAN": 5.6, "PBEsol": 5.15, "RPBE": 5.3, "LAK": 6.4}, {"member": "Rh: La on the Rh site", "note": "Its r²SCAN energy of formation is about 0.3 eV lower than in the small cell, and so may not have converged.", "r²SCAN": 3.59, "PBEsol": 3.69, "RPBE": 3.61, "LAK": 3.5}, {"member": "Ta: La on the Ta site", "r²SCAN": 4.24, "PBEsol": 3.95, "RPBE": 4.07, "LAK": 4.55}, {"member": "Al: La on the Al site", "note": "Its r²SCAN energy of formation is about 0.3 eV lower than in the small cell, and so may not have converged.", "r²SCAN": 6.32, "PBEsol": 5.55, "RPBE": 5.37, "LAK": 6.54}, {"member": "Co: La on the Co site"}, {"member": "Nb: La on the Nb site", "r²SCAN": 4.66, "PBEsol": 4.33, "RPBE": 4.49, "LAK": 5.18}, {"member": "W: La on the W site", "note": "Spin–orbit coupling, which these values lack, raises the small cell's by 51%.", "r²SCAN": 7.66, "PBEsol": 6.54, "RPBE": 6.98, "LAK": 10.3}]}]}